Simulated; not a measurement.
{"formula": "MgTi2FeIr2Al2", "space_group": "P-4m2", "property": "relaxed structure and formation energy", "method": {"name": "r²SCAN", "program": "dft", "known_error": "On magnetic metals in our tests, it missed measured formation enthalpies by 0.08 eV per atom and volumes by 2% on average. Its competing phases and elements may have used any of our builds. Put on one zero, their energies agreed within 0.13 meV per atom in nine of ten, but about one magnetic run in fifty ended in another state."}, "notes": ["A learned potential took the relaxation's first steps, and DFT finished it. No distortion of lower symmetry was looked for, except any that an order of spins or orbitals brings, so the crystal may be unstable against one.", "The values with spin–orbit coupling rest on a further run, with no atom moved and the spins started along c. All the others leave it out.", "The hull is built from a list of measured and predicted phases of these elements, in the same method. Most of those were relaxed by a learned potential and then loosely by DFT, which in a few left the potential's cell as it was.", "In our tests the cohesive energies of 22 transition metals missed by 0.4 eV per atom on average, and a compound carries its elements' errors in proportion.", "The states at the Fermi level are averaged over about 0.1 eV.", "A label such as Ir1 counts that element's sites, in the structure's order.", "Our list of phases has no other structure of this formula, so none was compared.", "r²SCAN puts the magnetic metals Cr, Fe and Co too low in energy beside many of their compounds, so one that has been made can seem unstable, most of all where that element is among its competing phases. In our tests, the formation energies of CoSb, Co₂P, Zr₂Co, HfCo₂, FeGe, FeSi and Cr₃Si lay about 0.1 to 0.2 eV per atom above measured ones, but those of Pt's alloys with Cr or Fe (CrPt₃, FePt, FePt₃ and Fe₃Pt) lay about as far below.", "r²SCAN can give a metal moments that are too large, or that the real one lacks, and can choose the wrong order."], "structure": {"cell": {"a": 4.316, "c": 6.178}, "sites": [["Mg", "1a", 0, 0, 0], ["Ti", "2g", 0, 0.5, 0.2642], ["Fe", "1c", 0.5, 0.5, 0.5], ["Ir", "1b", 0.5, 0.5, 0], ["Ir", "1d", 0, 0, 0.5], ["Al", "2g", 0, 0.5, 0.7382]], "relaxed_in": "r²SCAN", "before_relaxation": {"source": "a calculated one from the Open Quantum Materials Database", "space_group": "P-4m2", "cell": {"a": 4.311, "c": 6.157}, "sites": [["Mg", "1a", 0, 0, 0], ["Ti", "2g", 0, 0.5, 0.2637], ["Fe", "1c", 0.5, 0.5, 0.5], ["Ir", "1b", 0.5, 0.5, 0], ["Ir", "1d", 0, 0, 0.5], ["Al", "2g", 0, 0.5, 0.7399]]}}, "values": {"formation_energy_eV_per_atom": -0.711, "energy_above_hull_meV_per_atom": 51, "cohesive_energy_eV_per_atom": 5.36, "band_gap_eV": 0.0, "states_at_fermi_level_per_eV_per_atom": 0.48, "unenhanced_sommerfeld_coefficient_mJ_per_K2_per_mol_of_atoms": 1.13, "density_g_per_cm3": 8.86, "volume_Å3_per_atom": 14.38, "magnetic_order": "antiferromagnetic", "kind_of_order_is_decided_in_this_method": true, "net_moment_μB_per_formula_unit": 0.0, "formation_energy_with_spin_orbit_eV_per_atom": -0.707, "band_gap_with_spin_orbit_eV": 0.0, "states_at_fermi_level_with_spin_orbit_per_eV_per_atom": 0.49, "dimensions_of_bonding": 3, "is_polar": false, "nearest_neighbours_Å": {"Ti–Fe": 2.6, "Ti–Ir": 2.6, "Fe–Al": 2.61, "Ir–Al": 2.61, "Mg–Al": 2.7}, "neighbours": {"Mg": "4 Al at 2.70 Å, 4 Ti at 2.71 Å and 6 Ir (4 at 3.05 and 2 at 3.09 Å)", "Ti": "2 Fe at 2.60 Å, 4 Ir (2 at 2.60 and 2 at 2.71 Å), 2 Mg at 2.71 Å and 5 Al (1 at 2.93 and 4 at 3.05 Å)", "Fe": "4 Ti at 2.60 Å, 4 Al at 2.61 Å and 6 Ir (4 at 3.05 and 2 at 3.09 Å)", "Ir1": "4 Al at 2.70 Å, 4 Ti at 2.71 Å, 4 Mg at 3.05 Å and 2 Fe at 3.09 Å", "Ir2": "4 Ti at 2.60 Å, 4 Al at 2.61 Å, 4 Fe at 3.05 Å and 2 Mg at 3.09 Å", "Al": "2 Fe at 2.61 Å, 4 Ir (2 at 2.61 and 2 at 2.70 Å), 2 Mg at 2.70 Å and 5 Ti (1 at 2.93 and 4 at 3.05 Å)"}, "lowest_mixture_of_other_formulas": [{"formula": "TiFeIrAl", "space_group": "F-43m", "share_of_atoms": 0.5, "formation_energy_eV_per_atom": -0.789, "structure_is_from": "Alexandria"}, {"formula": "Ti13Ir8Al9", "space_group": "R3m", "share_of_atoms": 0.285, "formation_energy_eV_per_atom": -0.921, "structure_is_by_analogy": true}, {"formula": "Mg2IrAl", "space_group": "P6_3/mmc", "share_of_atoms": 0.152, "formation_energy_eV_per_atom": -0.562, "structure_is_from": "Alexandria"}, {"formula": "Mg44Ir7", "space_group": "F-43m", "share_of_atoms": 0.057, "formation_energy_eV_per_atom": -0.228, "structure_is_from": "the Materials Project"}, {"formula": "Ir2TiAl", "space_group": "I4/mmm", "share_of_atoms": 0.007, "formation_energy_eV_per_atom": -1.078, "structure_is_from": "OQMD"}], "energy_above_that_mixture_meV_per_atom": 51}, "notes_on_the_results": {"notes": ["The formation energy is relative to hcp Mg, ω-Ti (lower in r²SCAN than its usual form), ferromagnetic bcc Fe, fcc Ir and fcc Al."]}, "run_times": {"relaxation_and_ground_state": ["The learned potential PET-OMat, first guess at the structure, which DFT may not use (8 atoms): 8 s on 4 vCPUs (Intel Xeon).", "r²SCAN single point, 13 runs: from 9 s (8 atoms, 392 k-points, light settings) to 62 s (8 atoms, 768 k-points, spin-polarised) on 4 vCPUs, summing to 6.4 min.", "r²SCAN single point, 6 runs (16 atoms, spin-polarised): from 11 s (200 k-points, light settings) to 42 s (392 k-points) on 16 vCPUs (AMD EPYC), summing to 2.2 min.", "r²SCAN relaxation, 6 runs (spin-polarised): from 13 s (8 atoms, 360 k-points, 5 steps) to 32 s (16 atoms, 392 k-points, 4 steps) on 16 vCPUs (AMD EPYC), summing to 2.5 min.", "r²SCAN relaxation (8 atoms, 360 k-points, 5 steps): 12 s on 4 vCPUs (AMD EPYC).", "r²SCAN single point with band energies (16 atoms, 392 k-points, bands at 113 k-points, spin-polarised): 42 s on 16 vCPUs (AMD EPYC).", "r²SCAN single point with density of states (16 atoms, 5×5×5 k-mesh, 10×10×10 k-mesh for the density of states, spin-polarised): 32 s on 16 vCPUs (AMD EPYC).", "r²SCAN+SOC single point with density of states (16 atoms, 5×5×5 k-mesh, 10×10×10 k-mesh for the density of states): 71 s on 16 vCPUs (Intel Xeon).", "Together these used 2.3 vCPU-hours."]}}